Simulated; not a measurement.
{"formula": "Hf4PdCuP2", "space_group": "Pm", "property": "electric field gradients and quadrupole couplings", "method": {"name": "r²SCAN", "program": "dft", "known_error": "In our tests on 74 crystals, 83 quadrupole couplings of various elements lay typically 10% from the measured ones, and within 25% four times in five, though small ones can be far off."}, "notes": ["The gradients are for atoms at rest. Vzz is the tensor's principal value of largest size. A coupling is the size of eQVzz/h, for the isotope's tabulated quadrupole moment Q (Stone, IAEA, INDC(NDS)-0833, 2021). A site's number counts its element's sites in the structure's order.", "Spin–orbit coupling is left out, which can move the gradients at and beside Hf. In our tests it moved some heavy elements' by next to nothing, and Bi's in Bi₂Se₃ by over half."], "caution": "Some of these results are doubtful; see the notes after them.", "structure": {"cell": {"a": 5.281, "b": 3.624, "c": 7.588, "beta": 110.19}, "sites": [["Hf", "1a", 0, 0, 0], ["Hf", "1a", 0.4912, 0, 0.4981], ["Hf", "1b", 0.0565, 0.5, 0.6589], ["Hf", "1b", 0.5508, 0.5, 0.138], ["Pd", "1a", 0.9131, 0, 0.3658], ["Cu", "1b", 0.6328, 0.5, 0.7838], ["P", "1a", 0.4142, 0, 0.8631], ["P", "1b", 0.1568, 0.5, 0.2733]], "relaxed_in": "r²SCAN", "starting_structure": "a calculated one from the Open Quantum Materials Database"}, "values": {"sites": {"Hf1": {"Vzz_1e21_V_per_m2": 8.09, "asymmetry": 0.49, "isotope": "177Hf", "quadrupole_coupling_size_MHz": 659, "highest_NQR_line_MHz": 138}, "Hf2": {"Vzz_1e21_V_per_m2": -9.07, "asymmetry": 0.45, "isotope": "177Hf", "quadrupole_coupling_size_MHz": 739, "highest_NQR_line_MHz": 155}, "Hf3": {"Vzz_1e21_V_per_m2": 6.11, "asymmetry": 0.82, "isotope": "177Hf", "quadrupole_coupling_size_MHz": 498, "highest_NQR_line_MHz": 99.0}, "Hf4": {"Vzz_1e21_V_per_m2": -6.98, "asymmetry": 0.8, "isotope": "177Hf", "quadrupole_coupling_size_MHz": 569, "highest_NQR_line_MHz": 114}, "Pd": {"Vzz_1e21_V_per_m2": null}, "Cu": {"Vzz_1e21_V_per_m2": -3.37, "asymmetry": 0.87, "Vzz_axis": "at 86° to its shortest bond (to P)", "isotope": "63Cu", "quadrupole_coupling_size_MHz": 17.9, "highest_NQR_line_MHz": 10.0}, "P1": {"Vzz_1e21_V_per_m2": 2.03, "asymmetry": 0.4}, "P2": {"Vzz_1e21_V_per_m2": 2.07, "asymmetry": 0.11}}}, "ground_state": {"method": "r²SCAN", "program": "dft", "energy_above_hull_meV_per_atom": 79, "magnetic_order": "none"}, "notes_on_the_results": {"notes": ["In 10²¹ V/m², Vzz comes out as +8.61 (asymmetry 0.46) at Pd. That isn't given as a value, since it's what is left of large parts that cancel, on which our codes have disagreed.", "By Löwdin's projections, Cu's d orbitals hold 9.59 electrons, and dxy + dx²−y² − (dxz + dyz)/2 − dz² is −0.01, with z along the axis of Vzz. These counts move charge from anions to cations, so they compare only between sites with like neighbours, and to about 0.03 electron. A positive imbalance makes Vzz more positive, but uneven p orbitals, which aren't counted, often outweigh it.", "At Hf1, Hf2, Hf3, Hf4, P1 and P2, a coarser mesh of k-points may change the gradient by up to a quarter, or by 0.04 × 10²¹ V/m² where it is small.", "Where the asymmetry is near 1, Vzz's sign and axis say little."]}, "run_times": {"this_property": ["r²SCAN single point with electric field gradients, 2 runs (8 atoms): 37 s (1,350 k-points) and 95 s (3,024 k-points) on 16 vCPUs (AMD EPYC).", "r²SCAN single point (8 atoms, 630 k-points): 47 s on 16 vCPUs (Intel Xeon).", "Together these used 48 vCPU-minutes."]}}